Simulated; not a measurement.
{"formula": "Ca2NiSbO6", "space_group": "P-1", "property": "relaxed structure and formation energy", "method": {"name": "r²SCAN+U (U = 2.4 eV on Ni)", "program": "dft", "known_error": "On oxides and halides with a U in our tests, it missed measured formation enthalpies by 0.03 eV per atom and volumes by 1% on average. Its competing phases and elements may have used any of our builds. Put on one zero, their energies agreed within 0.13 meV per atom in nine of ten, but about one magnetic run in fifty ended in another state."}, "notes": ["A learned potential took the relaxation's first steps, and DFT finished it. No distortion of lower symmetry was looked for, except any that an order of spins or orbitals brings, so the crystal may be unstable against one.", "The values with spin–orbit coupling rest on a further run, with no atom moved and the spins started along c. All the others leave it out.", "The hull is built from a list of measured and predicted phases of these elements, in the same method. Most of those were relaxed by a learned potential and then loosely by DFT, which in a few left the potential's cell as it was.", "The energies of the metals with a U, and of O₂, F₂ and Cl₂, each have a shift that is fitted to measured formation enthalpies.", "A label such as Ca1 counts that element's sites, in the structure's order.", "The formation energy is relative to fcc Ca, Ni's fitted energy, rhombohedral Sb and O₂'s fitted energy.", "In our tests on oxides, the gap in r²SCAN with a U missed measured ones by 0.5 eV on average, and was about as often too wide as too narrow.", "r²SCAN+U can choose the wrong magnetic order, or give one to a crystal that really has none.", "With a U, an order of the d orbitals can distort a crystal far more than it really does."], "caution": "Some of these results are doubtful; see the notes after them.", "structure": {"cell": {"a": 5.45, "b": 5.572, "c": 7.517, "alpha": 89.47, "beta": 89.76, "gamma": 86.6}, "sites": [["Ca", "2i", 0.0056, 0.5525, 0.2494], ["Ca", "2i", 0.4858, 0.0509, 0.2495], ["Ni", "1a", 0, 0, 0], ["Ni", "1h", 0.5, 0.5, 0.5], ["Sb", "1b", 0, 0, 0.5], ["Sb", "1e", 0.5, 0.5, 0], ["O", "2i", 0.0917, 0.0275, 0.7556], ["O", "2i", 0.1917, 0.28, 0.4539], ["O", "2i", 0.2156, 0.308, 0.0426], ["O", "2i", 0.2947, 0.8025, 0.0463], ["O", "2i", 0.3033, 0.7903, 0.45], ["O", "2i", 0.408, 0.5323, 0.7438]], "relaxed_in": "r²SCAN+U (U = 2.4 eV on Ni)", "before_relaxation": {"source": "a calculated one from the Alexandria database", "space_group": "P2_1/c", "cell": {"a": 5.458, "b": 5.606, "c": 9.448, "beta": 124.99}, "sites": [["Ca", "4e", 0.2358, 0.0521, 0.7489], ["Ni", "2a", 0, 0, 0], ["Sb", "2d", 0.5, 0, 0.5], ["O", "4e", 0.1562, 0.2011, 0.4522], ["O", "4e", 0.2501, 0.7052, 0.4511], ["O", "4e", 0.3421, 0.0296, 0.2489]]}}, "values": {"formation_energy_eV_per_atom": -2.228, "energy_above_hull_meV_per_atom": 44, "band_gap_eV": 0.56, "gap_is_direct": false, "least_direct_gap_eV": 0.67, "density_g_per_cm3": 5.2, "volume_Å3_per_atom": 11.39, "magnetic_order": "ferromagnetic", "kind_of_order_is_decided_in_this_method": false, "net_moment_μB_per_formula_unit": 1.0, "formation_energy_with_spin_orbit_eV_per_atom": -2.224, "band_gap_with_spin_orbit_eV": 0.56, "dimensions_of_bonding": 3, "is_polar": false, "nearest_neighbours_Å": {"Ni–O": 1.91, "Sb–O": 1.96, "Ca–O": 2.32}, "neighbours": {"Ca1 and Ca2": "8 O at 2.32 to 2.72 Å [more O from 3.20 Å]", "Ni1 and Ni2": "6 O (4 at 1.91 to 1.92 and 2 at 2.16 to 2.17 Å) [NiO₆ octahedron, uneven bonds, angles 86 to 94°]", "Sb1 and Sb2": "6 O at 1.96 to 2.00 Å [SbO₆ octahedron]", "O1 and O6": "1 Ni at 1.91 Å, 1 Sb at 2.00 Å (Ni–O–Sb 148 to 149°) and 2 Ca at 2.32 to 2.43 Å", "O2 and O3": "1 Sb at 1.96 Å, 1 Ni at 2.16 to 2.17 Å and 3 Ca at 2.33 to 2.63 Å", "O4": "1 Ni at 1.92 Å, 1 Sb at 2.00 Å (Ni–O–Sb 149°) and 3 Ca (1 at 2.36, 1 at 2.64 and 1 at 2.66 Å)", "O5": "1 Ni at 1.92 Å, 1 Sb at 2.00 Å (Ni–O–Sb 149°) and 3 Ca (1 at 2.34, 1 at 2.64 and 1 at 2.72 Å)"}, "shortest_distances_of_other_pairs_Å": {"Ca–Ni": 3.1, "Ca–Sb": 3.12, "Ca–Ca": 3.71, "Ni–Sb": 3.76}, "lowest_mixture_of_other_formulas": [{"formula": "Ca2Sb2O7", "space_group": "Imma", "share_of_atoms": 0.55, "formation_energy_eV_per_atom": -2.454, "structure_is_from": "the Materials Project"}, {"formula": "Ca3Ni2O6", "space_group": "R-3c", "share_of_atoms": 0.309, "formation_energy_eV_per_atom": -2.285, "structure_is_by_analogy": true}, {"formula": "Ni7O8", "space_group": "Fm-3m", "share_of_atoms": 0.094, "formation_energy_eV_per_atom": -1.166, "structure_is_from": "our own calculations"}, {"formula": "CaO2", "space_group": "C2/c", "share_of_atoms": 0.047, "formation_energy_eV_per_atom": -2.259, "structure_is_from": "OQMD"}], "energy_above_that_mixture_meV_per_atom": 44}, "notes_on_the_results": {"notes": ["The crystal's relaxation began in space group P2_1/c with 20 atoms in the primitive cell, and didn't keep that symmetry.", "Through its 8 O, each Ca shares faces with 1 Ni and 1 Sb, edges with 4 Ca, 2 Ni and 2 Sb, and corners with 6 Ca, 1 Ni and 1 Sb. Through its 6 O, each Ni shares faces with 2 Ca, edges with 4 Ca, and corners with 2 Ca and 6 Sb. Through its 6 O, each Sb shares faces with 2 Ca, edges with 4 Ca, and corners with 2 Ca and 6 Ni.", "Another structure of this formula, one from Alexandria in space group P2_1/m, lies 12 meV per atom above the crystal.", "The magnetic order is undecided, since the lowest states are too close to rank with confidence.", "The gap depends on the order: in r²SCAN+U and on the same k-points, another state, with opposed spins and no net moment, has a gap that is 0.17 eV wider.", "Occupations of the d shells' natural orbitals, out of 1 for each spin, with U = 2.4 eV on Ni: Ni2, majority 1.00 × 3, 0.99, 0.64 and minority 1.00 × 3, 0.32, 0.19; Ni1, majority 1.00 × 3, 0.99, 0.65 and minority 1.00 × 3, 0.32, 0.19.", "The electrons with a U may settle in several states, and this is the lowest that a search found in this cell. The orbitals with a U have less symmetry than the starting structure, and the atoms were free to follow.", "The band gap is indirect, from Γ to a point near k = (0.36, 0.12, 0.23). Both edges of the gap belong to the majority spin. The least direct gap within one spin lies at Γ. Here k is in the reciprocal axes of the conventional cell."]}, "run_times": {"relaxation_and_ground_state": ["The learned potential PET-OMat, first guess at the structure, which DFT may not use (20 atoms): 7 s on 4 vCPUs (AMD EPYC).", "r²SCAN+U single point, 5 runs (20 atoms): from 17 s (90 k-points, light settings) to 32 s (36 k-points, spin-polarised) on 4 vCPUs (AMD EPYC), summing to 2.1 min.", "r²SCAN+U single point, 45 runs: from 9 s (20 atoms, 90 k-points, light settings) to 83 s (40 atoms, 96 k-points, spin-polarised) on 16 vCPUs (AMD EPYC), summing to 20 min.", "r²SCAN+U search for the lowest filling of the orbitals, 3 runs (20 atoms, 12 k-points, spin-polarised, light settings): 36 to 89 s each on 4 vCPUs (AMD EPYC), summing to 3.5 min.", "r²SCAN+U search for the lowest filling of the orbitals (40 atoms, 8 k-points, spin-polarised, light settings): 18 s on 16 vCPUs (AMD EPYC).", "r²SCAN+U relaxation, 3 runs (spin-polarised): from 31 s (20 atoms, 90 k-points, 5 steps) to 2.2 min (40 atoms, 48 k-points, 11 steps) on 16 vCPUs (AMD EPYC), summing to 3.8 min.", "r²SCAN+U single point with band energies, 4 runs (20 atoms, spin-polarised): from 16 s (60 k-points, bands at 17 k-points) to 50 s (168 k-points, bands at 295 k-points) on 16 vCPUs (AMD EPYC), summing to 2.0 min.", "r²SCAN+U+SOC single point with band energies (20 atoms, 60 k-points, bands at 17 k-points): 45 s on 16 vCPUs (AMD EPYC).", "Together these used 7.6 vCPU-hours."]}}